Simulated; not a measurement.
{"formula": "Gd3CuGeS7", "space_group": "P6_3", "property": "refractive index and optical absorption", "method": {"name": "r²SCAN by independent particles, moved to HSE06's gap, without excitons, local fields, phonons or spin–orbit coupling", "program": "dft", "known_error": "We have no test on magnets, and in our tests on 54 other crystals with direct gaps over 1.2 eV, it missed the refractive index measured below the gap by 3% on average."}, "notes": ["In a magnet one shift for all transitions is crude, and those within an ion's own shell, which colour many such crystals, are missing. r²SCAN misplaces the f levels of Gd, so the transitions from or to them are unreliable.", "The onsets share the error of HSE06's gap. In our tests on 80 compounds of Cu or Ag, HSE06 missed the measured gap by 0.35 eV on average, and was usually too narrow.", "Coordinates of k are in the reciprocal axes of the conventional cell.", "The remaining notes are on the crystal's structure and ground state.", "The gap in r²SCAN is typically 20 to 30% too narrow, by our tests.", "r²SCAN can choose the wrong magnetic order, or give one to a crystal that really has none."], "caution": "The crystal's structure or ground state is in some doubt; see the notes after the results.", "values": {"refractive_index_at_long_wavelengths": 2.6, "electronic_permittivity": 6.75, "refractive_index_at_589_nm": 2.76, "refractive_index_at_589_nm_by_polarisation": {"across c": 2.79, "along c": 2.71}, "birefringence_at_long_wavelengths": 0.061, "birefringence_at_589_nm": 0.083, "abbe_number": 12, "onset_of_direct_absorption_at_1_per_μm_eV": 3.1, "onset_above_band_gap_eV": 0.39, "onset_of_direct_absorption_at_10_per_μm_eV": 3.32, "direct_absorption_at_589_nm_per_μm": 0, "efficiency_of_an_ideal_solar_cell_0.5_μm_thick_by_direct_absorption_percent": 3.3}, "structure": {"cell": {"a": 9.96, "c": 5.824}, "sites": [["Gd", "6c", 0.1315, 0.3573, 0], ["Cu", "2a", 0, 0, 0.0496], ["Ge", "2b", "1/3", "2/3", 0.417], ["S", "2b", "1/3", "2/3", 0.7921], ["S", "6c", 0.0961, 0.2555, 0.533], ["S", "6c", 0.1008, 0.58, 0.2601]], "relaxed_in": "r²SCAN", "starting_structure": "a calculated one from the Materials Project"}, "ground_state": {"method": "r²SCAN", "program": "dft", "energy_above_hull_meV_per_atom": 0, "magnetic_order": "ferrimagnetic", "kind_of_order_is_decided_in_this_method": false}, "notes_on_the_results": {"notes": ["Every transition is moved up by 0.86 eV, which makes the least direct gap 2.88 eV, as in HSE06. The band gap in HSE06 is 2.70 eV, and without phonons nothing is absorbed between the two.", "The transition across r²SCAN's least direct gap, at a point near k = (0, 0, 0.33), is forbidden or nearly so: its Kane energy 2|p|²/m is under 0.01 eV. The first transition at that point whose mean Kane energy is 1 eV or more lies 1.30 eV higher.", "The polarisations' onsets lie close together: their spread, from where one reaches 1 per μm to where all do, is 0.05 eV.", "Up to 10 eV, the mean ε₂, smoothed by 0.1 eV, has a peak of 9.6 at 7.2 eV.", "Sunlight (AM1.5G) offers 4.0 mA/cm² above the band gap of 2.70 eV, of which a film 500 nm thick on a mirror, with no reflection at its front, absorbs 1.5 by direct transitions. With only the radiative loss of a perfect absorber with that gap, a film's efficiency would be 3.3%.", "The remaining notes are on the crystal's structure and ground state.", "The magnetic order is undecided, since the lowest states are too close to rank with confidence."]}, "run_times": {"this_property": ["HSE06 single point with band energies (24 atoms, 36 k-points, bands at 10 k-points, spin-polarised): 2.4 min on 32 vCPUs (AMD EPYC).", "r²SCAN single point with independent-particle optics (24 atoms, 128 k-points, 303 bands, k·p interpolation between the k-points, spin-polarised): 5.4 min on 16 vCPUs (AMD EPYC).", "r²SCAN single point with independent-particle optics (24 atoms, 128 k-points, 1 k-point for the optics, 111 empty bands, spin-polarised): 6.4 min on 16 vCPUs (AMD EPYC).", "Together these used 4.4 vCPU-hours."]}}